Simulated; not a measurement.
{"formula": "PbV2(P2O7)2", "space_group": "P-1", "property": "Bader charges", "method": {"name": "r²SCAN+U (U = 1 eV on V), with Bader's analysis of the density", "program": "our DFT code", "known_error": "In our tests on over 100 crystals, our DFT code's and VASP's mean charges of an element differed by 0.01 e in the median, and by about 0.3 e at most, in perchlorates, where our DFT code's match a calculation with all the electrons."}, "notes": ["Sites are numbered by element in the order of the structure's list, and are given only where an element's atoms differ by 0.05 e or more.", "A Bader charge is not an oxidation state: in a salt it's usually smaller, and in an alloy it also counts how the atoms share the space.", "Our own script averages the atoms' charges, and gives any maximum of the density on a bond between two like atoms of a non-metal or metalloid to those atoms.", "The values leave out spin–orbit coupling.", "The remaining notes are on the crystal's structure and ground state.", "In our tests on oxides, the gap in r²SCAN with a U missed measured ones by 0.5 eV on average, and was about as often too wide as too narrow.", "r²SCAN+U can choose the wrong magnetic order, or give one to a crystal that really has none."], "caution": "The crystal's structure or ground state is in some doubt; see the notes after the results.", "values": {"mean_charges_e": {"Pb": 1.57, "V": 2.08, "P": 3.89, "O": -1.52}, "charges_of_unlike_sites_e": {"O1": -1.52, "O2": -1.5, "O3": -1.51, "O4": -1.6, "O5": -1.5, "O6": -1.49, "O7": -1.53}, "mean_basin_volumes_Å3": {"Pb": 22.8, "V": 7.9, "P": 2.8, "O": 15.1}}, "structure": {"cell": {"a": 4.821, "b": 7.137, "c": 7.925, "alpha": 89.37, "beta": 87.33, "gamma": 73.77}, "sites": [["Pb", "1a", 0, 0, 0], ["V", "1b", 0, 0, 0.5], ["V", "1e", 0.5, 0.5, 0], ["P", "2i", 0.0248, 0.3864, 0.2498], ["P", "2i", 0.3831, 0.2259, 0.7048], ["O", "2i", 0.0835, 0.2063, 0.3565], ["O", "2i", 0.1262, 0.6474, 0.9104], ["O", "2i", 0.1804, 0.0945, 0.7082], ["O", "2i", 0.2, 0.4411, 0.6496], ["O", "2i", 0.2948, 0.4473, 0.2063], ["O", "2i", 0.3781, 0.8285, 0.4288], ["O", "2i", 0.4811, 0.2395, 0.8856]], "relaxed_in": "r²SCAN+U (U = 1 eV on V)", "starting_structure": "a measured one from the Crystallography Open Database"}, "ground_state": {"method": "r²SCAN+U", "program": "our DFT code", "energy_above_hull_meV_per_atom": 0, "magnetic_order": "ferromagnetic", "kind_of_order_is_decided_in_this_method": false}, "notes_on_the_results": {"notes": ["The remaining notes are on the crystal's structure and ground state.", "The magnetic order is undecided, since the lowest states are too close to rank with confidence.", "The gap depends on the order: in r²SCAN+U and on the same k-points, another state, with opposed spins and no net moment, has a gap that is 0.12 eV wider."]}, "run_times": {"this_property": ["Our DFT code, r²SCAN+U single point with Bader charges (21 atoms, 192 k-points, spin-polarised): 65 s on 16 vCPUs (AMD EPYC)."]}}